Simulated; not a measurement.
{"formula": "MoInSn", "space_group": "Fddd", "property": "electric field gradients and quadrupole couplings", "method": {"name": "r²SCAN", "program": "dft", "known_error": "In our tests on 74 crystals, 83 quadrupole couplings of various elements lay typically 10% from the measured ones, and within 25% four times in five, though small ones can be far off."}, "notes": ["The gradients are for atoms at rest. Vzz is the tensor's principal value of largest size. A coupling is the size of eQVzz/h, for the isotope's tabulated quadrupole moment Q (Stone, IAEA, INDC(NDS)-0833, 2021).", "Spin–orbit coupling is left out, which can move the gradients at and beside In and Sn. In our tests it moved some heavy elements' by next to nothing, and Bi's in Bi₂Se₃ by over half.", "The remaining notes are on the crystal's structure and ground state.", "r²SCAN puts grey tin, the reference for Sn, about 0.1 eV per atom too far below white tin, the metal (against the real difference in Mehl et al., arXiv:2010.07168). So a metal's formation energy can be about 0.1 eV too high for each Sn atom, as our fit to measured intermetallics also finds, with a wide scatter. That changes its energy above the hull only where elemental Sn is a competing phase."], "caution": "Some of these results are doubtful; see the notes after them.", "values": {"sites": {"Mo": {"Vzz_1e21_V_per_m2": -8.55, "asymmetry": 0.09, "isotope": "95Mo", "quadrupole_coupling_size_MHz": 4.55, "highest_NQR_line_MHz": 1.36}, "In": {"Vzz_1e21_V_per_m2": 28.3, "asymmetry": 0.82, "Vzz_axis": "along c", "isotope": "115In", "quadrupole_coupling_size_MHz": 529, "highest_NQR_line_MHz": 83.2}, "Sn": {"Vzz_1e21_V_per_m2": -24.9, "asymmetry": 0.67}}}, "structure": {"origin_choice": 2, "cell": {"a": 5.648, "b": 9.684, "c": 18.657}, "sites": [["Mo", "16g", 0.125, 0.125, 0.2521], ["In", "16g", 0.125, 0.125, 0.5319], ["Sn", "16f", 0.125, 0.2896, 0.125]], "relaxed_in": "r²SCAN", "starting_structure": "a calculated one from the Alexandria database"}, "ground_state": {"method": "r²SCAN", "program": "dft", "energy_above_hull_meV_per_atom": 103, "magnetic_order": "none"}, "notes_on_the_results": {"notes": ["By Löwdin's projections, In's p orbital along the axis of Vzz holds 0.45 electrons, and the two across it 0.75 each on average. These counts move charge from anions to cations, so they compare only between sites with like neighbours, and to about 0.03 electron. In our tests such counts followed large changes of a gradient, but not always those of about 10%.", "At Mo and Sn, a coarser mesh of k-points may change the gradient by up to a quarter, or by 0.04 × 10²¹ V/m² where it is small.", "Where the asymmetry is near 1, Vzz's sign and axis say little."]}, "run_times": {"this_property": ["r²SCAN single point with electric field gradients, 2 runs (12 atoms): 10 s (768 k-points) and 12 s (375 k-points) on 16 vCPUs.", "r²SCAN single point (12 atoms, 375 k-points): 14 s on 16 vCPUs (Intel Xeon).", "Together these used 9.6 vCPU-minutes."]}}